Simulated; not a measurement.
{"series": "Wet etching by H₃PO₄, with 3 further water molecules: M(OH)₂–OM(OH)₂", "what_changes": "the element M", "about": "These values are gathered from the members' own records, and the series may have further members that aren't given here. A pair of members is compared in the methods that have both. The methods disagree on it if two put it in opposite orders, each by more than any stated margin, and it's otherwise too close to tell if one is within that margin. Signs are counted likewise. A percentage is null where the mean size is within the margin. Agreement between methods doesn't show that they're right.", "quantities": [{"quantity": "the free-energy barrier at 25 °C, in kJ/mol, as the largest rise from the separate reactants, their complex or an intermediate", "methods_and_checks": ["Each cluster is a free molecule, whose name gives the bond that breaks after a dash, or as atoms 1 and 2 of its SMILES, and one step's rate isn't a film's etch rate. The functionals' values are def2-TZVPD single points by PySCF 2.15.1, in SMD water unless another continuum is named, on B3LYP-D4's structures, which a learned potential proposed, and with B3LYP-D4's vibrations. Any CCSD(T) is Psi4 1.11's DLPNO, with MP2's correction to the basis limit and ωB97M-V's solvation. The separate reactants are the cluster alone, and the etchant with its waters, each at 1 mol/L but for water, which is pure. Every method's barrier is along the path whose top is the lowest found by ωB97M-V, though it may start from a minimum beside that path, and every method's highest free energy is on that same path, which needn't be the lowest by the other methods. These calculations missed their check against measurements. ωB97M-V's barriers are 13 kJ/mol (17%) off on average for molecules in water, and order 49 of 53 clearly different pairs rightly, but its differences are about as far off as the measured ones are large. Against films' etch rates it's 27 kJ/mol (30%) off for Si, Ge and their compounds, and 44 (54%) too low for metals' oxides. It orders only 24 of 35 clear pairs of films rightly, and wrongly makes nitride faster than silica in dilute HF, and Ge slower than Si in H₂O₂."], "members": [{"member": "As(OH)₂–OAs(OH)₂", "note": "Direct.", "ωB97M-V": 59.5, "PBE0-D3(BJ)": 59.8, "r²SCAN-D4": 52.6, "LC-ωPBE-D3(BJ)": 65.3, "ωB97M-V in C-PCM": 60.9}, {"member": "Sb(OH)₂–OSb(OH)₂", "note": "Associative.", "ωB97M-V": 24.6, "PBE0-D3(BJ)": 16.9, "r²SCAN-D4": 18.7, "LC-ωPBE-D3(BJ)": 18.9, "ωB97M-V in C-PCM": 40.4}], "agreement": {"margin": 4.0, "all methods": {"on_each_member's_sign": {"agree": 2, "disagree": 0}, "on_each_pair's_order": {"agree": 1, "disagree": 0}}, "PBE0-D3(BJ) against ωB97M-V": {"on_each_member's_sign": {"agree": 2, "disagree": 0}, "on_each_pair's_order": {"agree": 1, "disagree": 0}, "mean_difference": -3.7, "mean_absolute_difference_as_percent_of_the_mean_size": 9.5, "mean_absolute_difference_in_changes_between_members_as_percent_of_their_mean_size": 22.9}, "r²SCAN-D4 against ωB97M-V": {"on_each_member's_sign": {"agree": 2, "disagree": 0}, "on_each_pair's_order": {"agree": 1, "disagree": 0}, "mean_difference": -6.4, "mean_absolute_difference_as_percent_of_the_mean_size": 15.2, "mean_absolute_difference_in_changes_between_members_as_percent_of_their_mean_size": 2.9}, "LC-ωPBE-D3(BJ) against ωB97M-V": {"on_each_member's_sign": {"agree": 2, "disagree": 0}, "on_each_pair's_order": {"agree": 1, "disagree": 0}, "mean_difference": 0.05, "mean_absolute_difference_as_percent_of_the_mean_size": 13.7, "mean_absolute_difference_in_changes_between_members_as_percent_of_their_mean_size": 33.0}, "ωB97M-V in C-PCM against ωB97M-V": {"on_each_member's_sign": {"agree": 2, "disagree": 0}, "on_each_pair's_order": {"agree": 1, "disagree": 0}, "mean_difference": 8.6, "mean_absolute_difference_as_percent_of_the_mean_size": 20.5, "mean_absolute_difference_in_changes_between_members_as_percent_of_their_mean_size": 41.3}}}, {"quantity": "the path's highest free energy above the separate reactants at 25 °C, in kJ/mol", "methods_and_checks": ["Each cluster is a free molecule, whose name gives the bond that breaks after a dash, or as atoms 1 and 2 of its SMILES, and one step's rate isn't a film's etch rate. The functionals' values are def2-TZVPD single points by PySCF 2.15.1, in SMD water unless another continuum is named, on B3LYP-D4's structures, which a learned potential proposed, and with B3LYP-D4's vibrations. Any CCSD(T) is Psi4 1.11's DLPNO, with MP2's correction to the basis limit and ωB97M-V's solvation. The separate reactants are the cluster alone, and the etchant with its waters, each at 1 mol/L but for water, which is pure. Every method's barrier is along the path whose top is the lowest found by ωB97M-V, though it may start from a minimum beside that path, and every method's highest free energy is on that same path, which needn't be the lowest by the other methods. These calculations missed their check against measurements. ωB97M-V's barriers are 13 kJ/mol (17%) off on average for molecules in water, and order 49 of 53 clearly different pairs rightly, but its differences are about as far off as the measured ones are large. Against films' etch rates it's 27 kJ/mol (30%) off for Si, Ge and their compounds, and 44 (54%) too low for metals' oxides. It orders only 24 of 35 clear pairs of films rightly, and wrongly makes nitride faster than silica in dilute HF, and Ge slower than Si in H₂O₂."], "members": [{"member": "As(OH)₂–OAs(OH)₂", "ωB97M-V": 59.5, "PBE0-D3(BJ)": 59.8, "r²SCAN-D4": 52.6, "LC-ωPBE-D3(BJ)": 65.3, "ωB97M-V in C-PCM": 60.9}, {"member": "Sb(OH)₂–OSb(OH)₂", "ωB97M-V": 24.6, "PBE0-D3(BJ)": 11.4, "r²SCAN-D4": 9.9, "LC-ωPBE-D3(BJ)": 18.9, "ωB97M-V in C-PCM": 40.4}], "agreement": {"margin": 4.0, "all methods": {"on_each_member's_sign": {"agree": 2, "disagree": 0}, "on_each_pair's_order": {"agree": 1, "disagree": 0}}, "PBE0-D3(BJ) against ωB97M-V": {"on_each_member's_sign": {"agree": 2, "disagree": 0}, "on_each_pair's_order": {"agree": 1, "disagree": 0}, "mean_difference": -6.45, "mean_absolute_difference_as_percent_of_the_mean_size": 16.1, "mean_absolute_difference_in_changes_between_members_as_percent_of_their_mean_size": 38.7}, "r²SCAN-D4 against ωB97M-V": {"on_each_member's_sign": {"agree": 2, "disagree": 0}, "on_each_pair's_order": {"agree": 1, "disagree": 0}, "mean_difference": -10.8, "mean_absolute_difference_as_percent_of_the_mean_size": 25.7, "mean_absolute_difference_in_changes_between_members_as_percent_of_their_mean_size": 22.3}, "LC-ωPBE-D3(BJ) against ωB97M-V": {"on_each_member's_sign": {"agree": 2, "disagree": 0}, "on_each_pair's_order": {"agree": 1, "disagree": 0}, "mean_difference": 0.05, "mean_absolute_difference_as_percent_of_the_mean_size": 13.7, "mean_absolute_difference_in_changes_between_members_as_percent_of_their_mean_size": 33.0}, "ωB97M-V in C-PCM against ωB97M-V": {"on_each_member's_sign": {"agree": 2, "disagree": 0}, "on_each_pair's_order": {"agree": 1, "disagree": 0}, "mean_difference": 8.6, "mean_absolute_difference_as_percent_of_the_mean_size": 20.5, "mean_absolute_difference_in_changes_between_members_as_percent_of_their_mean_size": 41.3}}}, {"quantity": "the free energy of the whole reaction with the neutral reagent, between separate molecules with no explicit water at 25 °C, in kJ/mol", "methods_and_checks": ["Each cluster is a free molecule, whose name gives the bond that breaks after a dash, or as atoms 1 and 2 of its SMILES, and one step's rate isn't a film's etch rate. The functionals' values are def2-TZVPD single points by PySCF 2.15.1, in SMD water unless another continuum is named, on B3LYP-D4's structures, which a learned potential proposed, and with B3LYP-D4's vibrations. Any CCSD(T) is Psi4 1.11's DLPNO, with MP2's correction to the basis limit and ωB97M-V's solvation. The separate reactants are the cluster alone, and the etchant with its waters, each at 1 mol/L but for water, which is pure.", "Against eight measured equilibria, ωB97M-V's net reactions are 28 kJ/mol (109%) too favourable for the four in which HF replaces a borate's OH, and 6 (47%) off on average for the rest."], "members": [{"member": "As(OH)₂–OAs(OH)₂", "ωB97M-V": -15.0, "PBE0-D3(BJ)": -14.0, "r²SCAN-D4": -15.7, "LC-ωPBE-D3(BJ)": -12.5, "CCSD(T)": -14.3, "ωB97M-V in C-PCM": -3.0}, {"member": "Sb(OH)₂–OSb(OH)₂", "ωB97M-V": -25.3, "PBE0-D3(BJ)": -26.2, "r²SCAN-D4": -27.1, "LC-ωPBE-D3(BJ)": -24.0, "CCSD(T)": -24.5, "ωB97M-V in C-PCM": -6.6}], "agreement": {"margin": 4.0, "all methods": {"on_each_member's_sign": {"agree": 1, "disagree": 0, "too_close_to_tell": 1}, "on_each_pair's_order": {"agree": 0, "disagree": 0, "too_close_to_tell": 1}}, "PBE0-D3(BJ) against ωB97M-V": {"on_each_member's_sign": {"agree": 2, "disagree": 0}, "on_each_pair's_order": {"agree": 1, "disagree": 0}, "mean_difference": 0.05, "mean_absolute_difference_as_percent_of_the_mean_size": 4.7, "mean_absolute_difference_in_changes_between_members_as_percent_of_their_mean_size": 18.4}, "r²SCAN-D4 against ωB97M-V": {"on_each_member's_sign": {"agree": 2, "disagree": 0}, "on_each_pair's_order": {"agree": 1, "disagree": 0}, "mean_difference": -1.25, "mean_absolute_difference_as_percent_of_the_mean_size": 6.2, "mean_absolute_difference_in_changes_between_members_as_percent_of_their_mean_size": 10.7}, "LC-ωPBE-D3(BJ) against ωB97M-V": {"on_each_member's_sign": {"agree": 2, "disagree": 0}, "on_each_pair's_order": {"agree": 1, "disagree": 0}, "mean_difference": 1.9, "mean_absolute_difference_as_percent_of_the_mean_size": 9.4, "mean_absolute_difference_in_changes_between_members_as_percent_of_their_mean_size": 11.7}, "CCSD(T) against ωB97M-V": {"on_each_member's_sign": {"agree": 2, "disagree": 0}, "on_each_pair's_order": {"agree": 1, "disagree": 0}, "mean_difference": 0.75, "mean_absolute_difference_as_percent_of_the_mean_size": 3.7, "mean_absolute_difference_in_changes_between_members_as_percent_of_their_mean_size": 1.0}, "ωB97M-V in C-PCM against ωB97M-V": {"on_each_member's_sign": {"agree": 1, "disagree": 0, "too_close_to_tell": 1}, "on_each_pair's_order": {"agree": 0, "disagree": 0, "too_close_to_tell": 1}, "mean_difference": 15.4, "mean_absolute_difference_as_percent_of_the_mean_size": 76.2, "mean_absolute_difference_in_changes_between_members_as_percent_of_their_mean_size": 65.0}}}]}